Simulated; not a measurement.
{"material": "I4/mmm TaNi₂(110) on P6₃/mmc Zr₂InN(0001)", "family": "joints between two conductors", "design": {"substrate": "Zr2InN", "film": "TaNi2", "fit": 1}, "method": "One abrupt interface between two stoichiometric slabs in vacuum, at 0 K, with the film strained to the substrate. Indices are on the axes of each space group's standard setting. Each crystal was relaxed beforehand in r²SCAN+rVV10 in VASP. The learned potential PET-MAD ranked its faces and endings, and with D3 chose the arrangement, and but for magnetic metals and some other magnets set the film's thinning and inner displacements and each slab's far face, which DFT holds as they are. r²SCAN+rVV10 in our DFT code (PAW, 480 eV, dipole correction) relaxed up to 6 Å on each side of the interface, and the same atoms of each slab alone, for up to three pairs of endings. The values are those of the pair with the highest work of separation less the cost of its two cuts, which is the potential's less what the bare slabs gain in DFT.", "check_against_measurements": {"summary": "The works were compared with published values for 30 pairs. The 6 pairs of solid elements, whose values rest on estimated surface energies, were 0.27 J/m² off (root mean square), but the 24 of a metal on a carbide, nitride or boride, mostly measured as liquid drops and then raised by 28% (the median by which the solid metals' calculated surface energies exceed their liquids' measured surface tensions), were 1.3 J/m² too high on average, and their differences hardly beat predicting none (1.15 against 1.26 J/m²). The work functions of 41 faces, nearly all of elements, were 0.31 eV off, and 0.11 eV too low on average. Works between other compounds, and the distance, are unchecked. About a fifth of the library was added after this comparison: most of its magnets, ordered alloys and semimetals, every crystal of over 24 atoms, and those with Pr, Nd or a noble gas.", "properties": {"work of separation": {"bar": "missed, with an error in a change of 1.18 J/m², against a bar of 0.45 and 1.44 for predicting no change", "least_change_taken_as_resolved": "1.45 J/m²"}, "contact potential": {"bar": "missed, with an error in a change of 0.41 eV, against a bar of 0.30 and 0.82 for predicting no change", "least_change_taken_as_resolved": "0.45 eV"}}}, "warnings": ["Nothing tests how far the two crystals would react in time, or whether this interface could be grown. Other faces, endings or oxygen contents can give very different values."], "substrate": {"formula": "Zr2InN", "space_group": "P6_3/mmc", "lattice_lengths_A": [3.285, 3.285, 14.876], "face": "(0001)", "cells_in_the_ending": 1, "outer_planes_before_relaxing": "Zr, N at 1.3 Å, Zr at 2.5 Å", "on_the_relaxed_bare_face": "each element's outermost atom lies at a depth of 0.0 Å for Zr, 1.2 Å for N and 4.9 Å for In", "bare_work_function_eV": 4.58}, "film": {"formula": "TaNi2", "space_group": "I4/mmm", "lattice_lengths_A": [3.135, 3.135, 7.807], "face": "(110)", "cells_in_the_ending": 1, "outer_planes_before_relaxing": "TaNi₂, TaNi₂ at 2.2 Å", "on_the_relaxed_bare_face": "each element's outermost atom lies at a depth of 0.0 Å for Ta and 0.1 Å for Ni", "note": "The lattice lengths are the unstrained crystal's, and the bare levels the strained film's.", "bare_work_function_eV": 4.89}, "fit": "4 cells of TaNi₂(110) on 7 of Zr₂InN(0001), with [1-11] along [5-4-10], in 65.4 Å² and 128 atoms; the film is strained by −2.0% and −3.6% in the plane and +1.9% along its normal", "values": {"work_of_separation_J_per_m2": 4.46, "shortest_distance_across_A": 2.63, "contact_potential_eV": 0.31}, "standard_errors": {}, "definitions": {"work_of_separation_J_per_m2": "The energy to part the interface into two relaxed slabs, with the film still strained.", "shortest_distance_across_A": "The shortest distance between an atom of the substrate and one of the film.", "contact_potential_eV": "The film's work function less the substrate's, on the bare faces that join."}, "search": ["the learned potential PET-MAD, with D3's dispersion, relaxed 32 placings of 2 pairs of endings, and has a work of separation of 4.54 J/m² for this one", "Zr₂InN ends, before relaxing and in one cell of its face, in Zr, N at 1.3 Å, Zr at 2.5 Å", "TaNi₂ ends, before relaxing and in one cell of its face, in TaNi₂, TaNi₂ at 2.2 Å"], "other_endings": ["in the same DFT with Zr₂InN ending in In, Zr at 2.5 Å, which ranks 1.38 J/m² behind: contact potential +0.85 eV and work of separation 3.09 J/m², with a bare work function of 4.04 eV for Zr₂InN and Ni–In nearest across (its joined cell's furthest atom, of Ni, moved 0.40 Å)"], "bonding": "shortest distance across 2.63 Å (Ni–Zr, the film's atom first); contacts within 1.17 times their covalent radii and 0.7 Å of both atoms' shortest: Ni–Zr 22.9 per nm² at 2.63–3.34 Å, Ta–Zr 10.7 per nm² at 2.84–3.30 Å", "structure": {"cell_A": [[-1.643, 8.536, 0.0], [-6.571, -5.69, 0.0], [0.0, 0.0, 40.32]], "symbols": "In Zr N Zr In Zr N Zr In Zr N Zr In Zr N Zr In Zr N Zr In Zr N Zr In Zr N Zr In Zr N Zr In Zr N Zr In Zr N Zr In Zr N Zr In Zr N Zr In Zr N Zr In Zr N Zr Ta Ni Ni Ta Ni Ni Ta Ni Ni Ta Ni Ni Ta Ni Ni Ta Ni Ni Ta Ni Ni Ta Ni Ni Ta Ni Ni Ta Ni Ni Ta Ni Ni Ta Ni Ni Ta Ni Ni Ta Ni Ni Ta Ni Ni Ta Ni Ni Ta Ni Ni Ta Ni Ni Ta Ni Ni Ta Ni Ni Ta Ni Ni Ta Ni Ni Ta Ni Ni Ta Ni Ni", "substrate_atoms": 56, "positions_from_the_learned_potential_A": [[-4.93, -0.96, 7.11], [-3.29, -1.9, 9.6], [-4.93, -2.85, 10.82], [-4.93, -0.95, 12.09], [-3.29, -1.9, 14.56], [-4.92, -0.94, 17.01], [-4.92, -2.86, 18.27], [-3.29, -1.93, 19.53], [-6.58, 1.89, 7.11], [-4.93, 0.95, 9.6], [-6.57, -0.0, 10.82], [-6.57, 1.9, 12.09], [-4.93, 0.95, 14.56], [-6.55, 1.92, 17.04], [-6.57, 0.03, 18.23], [-4.92, 0.94, 19.54], [-3.29, 1.89, 7.11], [-1.65, 0.95, 9.6], [-3.29, -0.0, 10.82], [-3.29, 1.9, 12.09], [-1.64, 0.95, 14.56], [-3.27, 1.88, 17.01], [-3.28, -0.01, 18.22], [-1.63, 0.95, 19.51], [-4.93, 4.73, 7.11], [-3.29, 3.79, 9.6], [-4.93, 2.84, 10.82], [-4.93, 4.74, 12.09], [-3.29, 3.79, 14.56], [-4.95, 4.72, 17.04], [-4.92, 2.84, 18.28], [-3.22, 3.77, 19.43], [-6.58, -3.8, 7.11], [-6.57, 3.79, 9.6], [-1.64, 8.54, 10.82], [-6.57, -3.79, 12.09], [-6.57, 3.79, 14.56], [-6.54, -3.82, 17.02], [-8.2, 2.85, 18.27], [-6.56, 3.79, 19.7], [-1.65, 4.73, 7.11], [-6.57, -1.9, 9.6], [-1.64, 2.84, 10.82], [-1.64, 4.74, 12.09], [-6.57, -1.9, 14.56], [-1.64, 4.74, 16.98], [-1.61, 2.83, 18.21], [-6.57, -1.85, 19.41], [-1.65, -0.96, 7.11], [-1.65, 6.64, 9.6], [-3.29, 5.69, 10.82], [-1.64, -0.95, 12.09], [-1.64, 6.64, 14.56], [-1.65, -0.96, 17.01], [-3.3, 5.67, 18.23], [-1.69, 6.63, 19.45], [-4.47, -3.68, 33.21], [-3.65, -1.3, 33.13], [-6.12, -1.8, 33.13], [-6.53, -2.97, 30.95], [-5.7, -0.59, 31.0], [-4.07, -2.51, 30.99], [-4.47, -3.69, 28.72], [-3.65, -1.32, 28.72], [-6.11, -1.79, 28.72], [-6.55, -2.96, 26.45], [-5.71, -0.61, 26.41], [-4.07, -2.48, 26.55], [-4.47, -3.66, 24.34], [-3.63, -1.31, 24.3], [-6.09, -1.77, 24.07], [-6.57, -3.05, 21.98], [-5.67, -0.6, 21.68], [-4.16, -2.49, 22.05], [-5.29, 0.58, 33.21], [-4.47, 2.97, 33.13], [-6.94, 2.46, 33.13], [-7.35, 1.3, 30.95], [-6.52, 3.68, 31.0], [-4.89, 1.76, 30.99], [-5.29, 0.58, 28.72], [-4.47, 2.95, 28.72], [-6.93, 2.48, 28.72], [-7.36, 1.27, 26.52], [-6.54, 3.68, 26.56], [-4.91, 1.78, 26.46], [-5.28, 0.58, 24.2], [-4.48, 2.96, 24.23], [-6.94, 2.46, 24.43], [-7.29, 1.25, 22.11], [-6.56, 3.61, 22.34], [-4.86, 1.81, 22.0], [-1.19, -0.84, 33.21], [-0.36, 1.54, 33.13], [-2.84, 1.04, 33.13], [-3.24, -0.13, 30.95], [-2.42, 2.26, 31.0], [-0.78, 0.33, 30.99], [-1.18, -0.84, 28.72], [-0.36, 1.53, 28.72], [-2.82, 1.06, 28.72], [-3.24, -0.1, 26.48], [-2.43, 2.25, 26.44], [-0.78, 0.35, 26.42], [-1.18, -0.85, 24.19], [-0.35, 1.51, 24.14], [-2.81, 1.08, 24.18], [-3.23, -0.14, 22.04], [-2.46, 2.25, 21.73], [-0.71, 0.26, 21.83], [-2.01, 3.43, 33.21], [-1.18, 5.81, 33.13], [-3.66, 5.31, 33.13], [-4.06, 4.14, 30.95], [-3.24, 6.53, 31.0], [-1.6, 4.6, 30.99], [-2.0, 3.43, 28.72], [-1.18, 5.79, 28.72], [-3.65, 5.32, 28.72], [-4.06, 4.14, 26.47], [-3.27, 6.52, 26.43], [-1.62, 4.6, 26.49], [-2.0, 3.43, 24.16], [-1.18, 5.77, 24.27], [-3.63, 5.34, 24.18], [-4.14, 4.2, 22.05], [-3.27, 6.49, 21.74], [-1.61, 4.61, 21.68]], "relaxed_positions_A": [[-4.93, -0.96, 7.11], [-3.29, -1.9, 9.6], [-4.93, -2.85, 10.82], [-4.93, -0.95, 12.09], [-3.29, -1.9, 14.56], [-4.92, -0.92, 17.02], [-4.93, -2.86, 18.28], [-3.3, -1.92, 19.54], [-6.58, 1.89, 7.11], [-4.93, 0.95, 9.6], [-6.57, -0.0, 10.82], [-6.57, 1.9, 12.09], [-4.93, 0.95, 14.56], [-6.55, 1.93, 17.04], [-6.56, 0.05, 18.23], [-4.92, 0.96, 19.6], [-3.29, 1.89, 7.11], [-1.65, 0.95, 9.6], [-3.29, -0.0, 10.82], [-3.29, 1.9, 12.09], [-1.64, 0.95, 14.56], [-3.28, 1.91, 17.03], [-3.29, 0.01, 18.21], [-1.64, 0.94, 19.55], [-4.93, 4.73, 7.11], [-3.29, 3.79, 9.6], [-4.93, 2.84, 10.82], [-4.93, 4.74, 12.09], [-3.29, 3.79, 14.56], [-4.94, 4.75, 17.04], [-4.94, 2.86, 18.29], [-3.23, 3.78, 19.44], [-6.58, -3.8, 7.11], [-6.57, 3.79, 9.6], [-1.64, 8.54, 10.82], [-6.57, -3.79, 12.09], [-6.57, 3.79, 14.56], [-6.55, -3.79, 17.02], [-8.19, 2.88, 18.28], [-6.56, 3.81, 19.71], [-1.65, 4.73, 7.11], [-6.57, -1.9, 9.6], [-1.64, 2.84, 10.82], [-1.64, 4.74, 12.09], [-6.57, -1.9, 14.56], [-1.64, 4.76, 16.99], [-1.6, 2.83, 18.23], [-6.57, -1.84, 19.43], [-1.65, -0.96, 7.11], [-1.65, 6.64, 9.6], [-3.29, 5.69, 10.82], [-1.64, -0.95, 12.09], [-1.64, 6.64, 14.56], [-1.65, -0.93, 17.01], [-3.32, 5.7, 18.23], [-1.69, 6.64, 19.43], [-4.48, -3.69, 33.29], [-3.66, -1.31, 33.2], [-6.13, -1.82, 33.2], [-6.54, -2.98, 31.03], [-5.71, -0.6, 31.07], [-4.08, -2.52, 31.07], [-4.48, -3.7, 28.8], [-3.66, -1.33, 28.8], [-6.12, -1.8, 28.8], [-6.55, -2.98, 26.52], [-5.71, -0.63, 26.51], [-4.06, -2.5, 26.59], [-4.47, -3.68, 24.39], [-3.64, -1.34, 24.32], [-6.11, -1.79, 24.17], [-6.59, -3.06, 22.02], [-5.68, -0.62, 21.76], [-4.18, -2.52, 22.07], [-5.3, 0.57, 33.29], [-4.48, 2.96, 33.2], [-6.95, 2.45, 33.2], [-7.36, 1.28, 31.03], [-6.53, 3.67, 31.07], [-4.9, 1.74, 31.07], [-5.3, 0.57, 28.8], [-4.48, 2.94, 28.8], [-6.94, 2.47, 28.8], [-7.36, 1.26, 26.57], [-6.53, 3.65, 26.62], [-4.9, 1.76, 26.54], [-5.29, 0.56, 24.27], [-4.47, 2.94, 24.32], [-6.93, 2.44, 24.46], [-7.3, 1.22, 22.1], [-6.58, 3.6, 22.35], [-4.87, 1.8, 22.09], [-1.2, -0.85, 33.29], [-0.37, 1.53, 33.2], [-2.85, 1.03, 33.2], [-3.25, -0.14, 31.03], [-2.43, 2.25, 31.07], [-0.79, 0.32, 31.07], [-1.19, -0.85, 28.8], [-0.37, 1.52, 28.8], [-2.84, 1.05, 28.8], [-3.24, -0.12, 26.53], [-2.43, 2.23, 26.46], [-0.77, 0.34, 26.51], [-1.18, -0.86, 24.25], [-0.35, 1.49, 24.24], [-2.82, 1.06, 24.18], [-3.25, -0.17, 22.04], [-2.49, 2.23, 21.79], [-0.73, 0.26, 21.94], [-2.02, 3.42, 33.29], [-1.19, 5.8, 33.2], [-3.67, 5.3, 33.2], [-4.07, 4.13, 31.03], [-3.25, 6.51, 31.07], [-1.62, 4.59, 31.07], [-2.01, 3.41, 28.8], [-1.19, 5.78, 28.8], [-3.66, 5.31, 28.8], [-4.06, 4.12, 26.55], [-3.26, 6.5, 26.51], [-1.61, 4.6, 26.51], [-2.0, 3.42, 24.2], [-1.2, 5.76, 24.26], [-3.62, 5.32, 24.27], [-4.15, 4.2, 22.09], [-3.27, 6.48, 21.77], [-1.63, 4.6, 21.69]], "largest_force_eV_per_A": 0.026}, "run_times": ["structure search with the learned potential PET-MAD and D3 (128 atoms): 159 s on 16 vCPUs (Intel Xeon).", "r²SCAN+rVV10 relaxation of a slab in our DFT code, 5 runs (56 to 128 atoms): 37 to 448 s each on 16 vCPUs (AMD EPYC, Intel Xeon).", "r²SCAN+rVV10 single point of a slab in our DFT code, 5 runs (56 to 128 atoms): 41 to 358 s each on 16 vCPUs (AMD EPYC, Intel Xeon)."]}